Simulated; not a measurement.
{"formula": "Au2TiSn", "space_group": "P4/mmm", "property": "magnetic ground state among collinear orders", "method": {"name": "r²SCAN", "program": "dft", "known_error": "On metals with no moment on V to Ni or in an f shell in our tests, it told rightly whether a magnet has a net moment or is an antiferromagnet in 4 of 7, gave moments to 7 of 18 that have no magnetic order, and made weak magnets' moments several times too large. Its competing phases and elements may have used any of our builds. Put on one zero, their energies agreed within 0.13 meV per atom in nine of ten, but about one magnetic run in fifty ended in another state."}, "notes": ["The moments are spins alone, and a site's is that within a sphere whose radius is about 0.4 of its atom's shortest bond.", "r²SCAN puts grey tin, the reference for Sn, about 0.1 eV per atom too far below white tin, the metal (against the real difference in Mehl et al., arXiv:2010.07168). So a metal's formation energy can be about 0.1 eV too high for each Sn atom, as our fit to measured intermetallics also finds, with a wide scatter. That changes its energy above the hull only where elemental Sn is a competing phase.", "r²SCAN can give a metal moments that are too large, or that the real one lacks, and can choose the wrong order."], "caution": "Some of these results are doubtful; see the notes after them.", "values": {"magnetic_order": "antiferromagnetic", "kind_of_order_is_decided_in_this_method": true, "net_moment_μB_per_formula_unit": 0.0, "site_moments_μB": {"Ti": [0.85, -0.85]}, "list_of_orders": [{"order": "the ground state's order (spins opposed in all of the Ti–Ti pairs at 4.14 Å and all at 4.26 Å)", "energy_meV_per_magnetic_atom": -8.4}, {"order": "spins opposed in half of the Ti–Ti pairs at 4.14 Å and all at 4.26 Å (0.6 μB on Ti)", "energy_meV_per_magnetic_atom": -4.8}, {"order": "spins opposed in half of the Ti–Ti pairs at 4.14 Å and none at 4.26 Å (0.6 μB on Ti)", "energy_meV_per_magnetic_atom": -3.6}, {"order": "parallel spins (0.3 μB on Ti)", "energy_meV_per_magnetic_atom": 0}]}, "structure": {"cell": {"a": 4.125, "c": 4.32}, "sites": [["Au", "2e", 0, 0.5, 0.5], ["Ti", "1a", 0, 0, 0], ["Sn", "1c", 0.5, 0.5, 0]], "relaxed_in": "r²SCAN", "starting_structure": "a calculated one from the Alexandria database"}, "ground_state": {"method": "r²SCAN", "program": "dft", "energy_above_hull_meV_per_atom": 118}, "notes_on_the_results": {"notes": ["By their coarse meshes of k-points, the list's energies can be several meV off.", "Spins are opposed in all of the Ti–Ti pairs at 4.12 Å and in all at 4.32 Å. The spins form alternating (111) layers, 2.4 Å apart.", "This is the lowest state found from eight collinear starts. The list's distances and energies, per Ti, are from rougher runs with fewer k-points, on the structure relaxed from parallel spins. With the two compared states relaxed and with the full k-points, this state lies 10.5 meV per Ti below the state without moments.", "Its bands and formation energy have no values with spin–orbit coupling, since the run with it ended with other moments than the run without, which may or may not be the coupling's doing.", "The sizes of their spin moments in μB with the coupling, and in brackets without it, are: Ti 0.00 (0.87)."]}}